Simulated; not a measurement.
{"formula": "SrCu3Sb2", "space_group": "C2/m", "property": "electric field gradients and quadrupole couplings", "method": {"name": "r²SCAN", "program": "dft", "known_error": "In our tests on 74 crystals, 83 quadrupole couplings of various elements lay typically 10% from the measured ones, and within 25% four times in five, though small ones can be far off."}, "notes": ["The gradients are for atoms at rest. Vzz is the tensor's principal value of largest size. A coupling is the size of eQVzz/h, for the isotope's tabulated quadrupole moment Q (Stone, IAEA, INDC(NDS)-0833, 2021). A site's number counts its element's sites in the structure's order.", "Spin–orbit coupling is left out, which can move the gradients at and beside Sb. In our tests it moved some heavy elements' by next to nothing, and Bi's in Bi₂Se₃ by over half."], "caution": "Some of these results are doubtful; see the notes after them.", "values": {"sites": {"Sr": {"Vzz_1e21_V_per_m2": -0.53, "asymmetry": 0.83, "isotope": "87Sr", "quadrupole_coupling_size_MHz": 3.94, "highest_NQR_line_MHz": 0.618}, "Cu1": {"Vzz_1e21_V_per_m2": 1.43, "asymmetry": 0.15, "Vzz_axis": "at 47° to its shortest bond (to Cu)", "isotope": "63Cu", "quadrupole_coupling_size_MHz": 7.62, "highest_NQR_line_MHz": 3.82}, "Cu2": {"Vzz_1e21_V_per_m2": -1.2, "asymmetry": 0.56, "Vzz_axis": "along its bonds to Cu and Sb", "isotope": "63Cu", "quadrupole_coupling_size_MHz": 6.38, "highest_NQR_line_MHz": 3.35}, "Cu3": {"Vzz_1e21_V_per_m2": 1.56, "asymmetry": 0.78, "Vzz_axis": "at 65° to its shortest bond (to Cu)", "isotope": "63Cu", "quadrupole_coupling_size_MHz": 8.3, "highest_NQR_line_MHz": 4.55}, "Sb1": {"Vzz_1e21_V_per_m2": -8.13, "asymmetry": 0.4, "isotope": "121Sb", "quadrupole_coupling_size_MHz": 107, "highest_NQR_line_MHz": 31.1}, "Sb2": {"Vzz_1e21_V_per_m2": 25.3, "asymmetry": 0.05, "isotope": "121Sb", "quadrupole_coupling_size_MHz": 332, "highest_NQR_line_MHz": 99.6}}}, "structure": {"cell": {"a": 16.313, "b": 4.291, "c": 7.954, "beta": 114.3}, "sites": [["Sr", "4i", 0.145, 0, 0.0708], ["Cu", "4i", 0.0363, 0, 0.3943], ["Cu", "4i", 0.3044, 0, 0.532], ["Cu", "4i", 0.4168, 0, 0.3895], ["Sb", "4i", 0.192, 0, 0.6864], ["Sb", "4i", 0.4777, 0, 0.79]], "relaxed_in": "r²SCAN", "starting_structure": "a calculated one from the Alexandria database"}, "ground_state": {"method": "r²SCAN", "program": "dft", "energy_above_hull_meV_per_atom": 37, "magnetic_order": "none"}, "notes_on_the_results": {"notes": ["At Cu1, a coarser mesh of k-points changes the gradient by 5%.", "By Löwdin's projections, Cu1's d orbitals hold 9.79 electrons, and dxy + dx²−y² − (dxz + dyz)/2 − dz² is −0.05, with z along the axis of Vzz; Cu2's d orbitals hold 9.79 electrons, and dxy + dx²−y² − (dxz + dyz)/2 − dz² is +0.04, with z along the axis of Vzz; Cu3's d orbitals hold 9.78 electrons, and dxy + dx²−y² − (dxz + dyz)/2 − dz² is −0.02, with z along the axis of Vzz. These counts move charge from anions to cations, so they compare only between sites with like neighbours, and to about 0.03 electron. A positive imbalance makes Vzz more positive, but uneven p orbitals, which aren't counted, often outweigh it.", "At Sr, Sb1 and Sb2, a coarser mesh of k-points may change the gradient by up to a quarter, or by 0.04 × 10²¹ V/m² where it is small.", "Where the asymmetry is near 1, Vzz's sign and axis say little."]}, "run_times": {"this_property": ["r²SCAN single point with electric field gradients, 2 runs (12 atoms): 22 s (384 k-points) and 44 s (864 k-points) on 16 vCPUs.", "r²SCAN single point (12 atoms, 384 k-points): 28 s on 16 vCPUs (AMD EPYC).", "Together these used 25 vCPU-minutes."]}}